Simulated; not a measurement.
{"formula": "PdPt6Zn", "space_group": "P4/mmm", "property": "electric field gradients and quadrupole couplings", "method": {"name": "r²SCAN", "program": "dft", "known_error": "In our tests on 74 crystals, 83 quadrupole couplings of various elements lay typically 10% from the measured ones, and within 25% four times in five, though small ones can be far off."}, "notes": ["Spin–orbit coupling is left out, which can move the gradients at and beside Pt. In our tests it moved some heavy elements' by next to nothing, and Bi's in Bi₂Se₃ by over half."], "caution": "Some of these results are doubtful; see the notes after them.", "structure": {"cell": {"a": 3.918, "c": 7.795}, "sites": [["Pd", "1a", 0, 0, 0], ["Pt", "1c", 0.5, 0.5, 0], ["Pt", "1d", 0.5, 0.5, 0.5], ["Pt", "4i", 0, 0.5, 0.2553], ["Zn", "1b", 0, 0, 0.5]], "relaxed_in": "r²SCAN", "starting_structure": "a calculated one from the Alexandria database"}, "values": {"sites": null}, "ground_state": {"method": "r²SCAN", "program": "dft", "energy_above_hull_meV_per_atom": 5, "magnetic_order": "none"}, "notes_on_the_results": {"notes": ["The gradients are for atoms at rest. Vzz is the tensor's principal value of largest size, in 10²¹ V/m², and η its asymmetry. A site's number counts its element's sites in the structure's order. None is given as a value, since a gradient at Pt didn't settle.", "The gradient at Pt1 didn't settle, since its Vzz of about +0.17 changes by 0.13 on a coarser mesh of k-points.", "At Pt2, Vzz = −7.76 along c and η = 0.", "At Pt3, Vzz = −3.02 at right angles to c and η = 0.83.", "By Löwdin's projections, Pt2's d orbitals hold 9.02 electrons, and dxy + dx²−y² − (dxz + dyz)/2 − dz² is +0.12, with z along the axis of Vzz; Pt3's d orbitals hold 9.02 electrons, and dxy + dx²−y² − (dxz + dyz)/2 − dz² is +0.10, with z along the axis of Vzz. These counts move charge from anions to cations, so they compare only between sites with like neighbours, and to about 0.03 electron. A positive imbalance makes Vzz more positive, but uneven p orbitals, which aren't counted, often outweigh it.", "Vzz at other sites: Pd −2.65, Zn −0.64.", "At another element's site that isn't called unsure, a coarser mesh of k-points may change the gradient by up to a quarter, or by 0.04 × 10²¹ V/m² where it is small."]}, "run_times": {"this_property": ["r²SCAN single point with electric field gradients (8 atoms, 3,150 k-points, 800 eV cutoff): 37 s on 16 vCPUs (AMD EPYC).", "r²SCAN single point with electric field gradients (8 atoms, 1,536 k-points, 800 eV cutoff): 60 s on 4 vCPUs (AMD EPYC).", "r²SCAN single point (8 atoms, 810 k-points): 28 s on 4 vCPUs (AMD EPYC).", "Together these used 16 vCPU-minutes."]}}